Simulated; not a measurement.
{"series": "Dopants on 3.12% of the O sites of MgZnO₂ (1.3×10²¹ cm⁻³)", "what_changes": "the dopant", "about": "These values are gathered from the members' own records, and the series may have further members that aren't given here. A pair of members is compared in the methods that have both. The methods disagree on it if two put it in opposite orders, each by more than any stated margin, and it's otherwise too close to tell if one is within that margin. Signs are counted likewise. A percentage is null where the mean size is within the margin. Agreement between methods doesn't show that they're right.", "quantities": [{"quantity": "free electrons for each dopant, with holes negative", "methods_and_checks": ["Plane-wave PAW calculations in VASP 6.6.1 (our patched build) of ordered supercells with the undoped lattice, on r²SCAN's structures (with rVV10 in a layered host), with no spin–orbit coupling. Our own script unfolds their bands onto the host's."], "members": [{"member": "H", "note": "It takes the site O 2a, beside 2 Mg and 2 Zn. Another site or form lies close, and the other methods might prefer it. In HSE06, r²SCAN, TASK and LAK its effect on the Fermi level is uncertain. In TASK it mixes so much with the band that its mass is rough.", "HSE06": 1.0, "r²SCAN": 1.0, "TASK": 1.0, "LAK": 1.0}, {"member": "F", "note": "It takes the site O 2a, beside 2 Mg and 2 Zn. Another site or form lies close, and the other methods might prefer it.", "HSE06": 1.0, "r²SCAN": 1.0, "TASK": 1.0, "LAK": 1.0}, {"member": "Cl", "note": "It takes the site O 2a, beside 2 Mg and 2 Zn. Another site or form lies close, and the other methods might prefer it.", "HSE06": 1.0, "r²SCAN": 1.0, "TASK": 1.0, "LAK": 1.0}], "agreement": {"margin": 0.15, "all methods": {"on_each_member's_sign": {"agree": 3, "disagree": 0}, "on_each_pair's_order": {"agree": 0, "disagree": 0, "too_close_to_tell": 3}}, "r²SCAN against HSE06": {"on_each_member's_sign": {"agree": 3, "disagree": 0}, "on_each_pair's_order": {"agree": 0, "disagree": 0, "too_close_to_tell": 3}, "mean_difference": 0.0, "mean_absolute_difference_as_percent_of_the_mean_size": 0.0, "mean_absolute_difference_in_changes_between_members_as_percent_of_their_mean_size": null}, "TASK against HSE06": {"on_each_member's_sign": {"agree": 3, "disagree": 0}, "on_each_pair's_order": {"agree": 0, "disagree": 0, "too_close_to_tell": 3}, "mean_difference": 0.0, "mean_absolute_difference_as_percent_of_the_mean_size": 0.0, "mean_absolute_difference_in_changes_between_members_as_percent_of_their_mean_size": null}, "LAK against HSE06": {"on_each_member's_sign": {"agree": 3, "disagree": 0}, "on_each_pair's_order": {"agree": 0, "disagree": 0, "too_close_to_tell": 3}, "mean_difference": 0.0, "mean_absolute_difference_as_percent_of_the_mean_size": 0.0, "mean_absolute_difference_in_changes_between_members_as_percent_of_their_mean_size": null}}}, {"quantity": "the change in the gap between the host's band edges, at the undoped lattice, in eV", "methods_and_checks": ["Plane-wave PAW calculations in VASP 6.6.1 (our patched build) of ordered supercells with the undoped lattice, on r²SCAN's structures (with rVV10 in a layered host), with no spin–orbit coupling. Our own script unfolds their bands onto the host's. None of these functionals has the carriers' dynamical screening, which narrows a real doped crystal's gap, and only the hybrid has part of their exchange. The gap's narrowing by carriers missed our check: for Si in β-Ga₂O₃ and Zn in GaAs, HSE06 gave only about 12% of that inferred from measurements, and the meta-GGAs about 5%. For 11 isovalent dopants in tetrahedral hosts and In₂O₃, HSE06's change of gap, with the lattice free, always had the measured sign, and a median error of 0.02 eV, or 18% (15 to 34% in the meta-GGAs). It missed our check on the differences between one host's dopants. The array's shape matters. For 147 dopants in two shapes of cell, scaled to one concentration, r²SCAN's change of gap differed by a median of 0.012 eV (28% of it), and for one in ten by over 0.04 eV, or more than its own size. The edges are the host's own, at Γ and at Γ, and each is the mean of any states that the dopant splits, at one k-point of the cell. Its own states, a split-off one or another valley may lie further into the gap."], "members": [{"member": "H", "note": "It takes the site O 2a, beside 2 Mg and 2 Zn. Another site or form lies close, and the other methods might prefer it. In HSE06, r²SCAN, TASK and LAK its effect on the Fermi level is uncertain. In TASK it mixes so much with the band that its mass is rough.", "HSE06": 0.103, "r²SCAN": 0.228, "TASK": 0.14, "LAK": 0.232}, {"member": "F", "note": "It takes the site O 2a, beside 2 Mg and 2 Zn. Another site or form lies close, and the other methods might prefer it.", "HSE06": -0.211, "r²SCAN": -0.084, "TASK": -0.141, "LAK": -0.082}, {"member": "Cl", "note": "It takes the site O 2a, beside 2 Mg and 2 Zn. Another site or form lies close, and the other methods might prefer it.", "HSE06": -0.075, "r²SCAN": 0.054, "TASK": -0.014, "LAK": 0.072}], "agreement": {"margin": 0.01, "all methods": {"on_each_member's_sign": {"agree": 2, "disagree": 1}, "on_each_pair's_order": {"agree": 3, "disagree": 0}}, "r²SCAN against HSE06": {"on_each_member's_sign": {"agree": 2, "disagree": 1}, "on_each_pair's_order": {"agree": 3, "disagree": 0}, "mean_difference": 0.127, "mean_absolute_difference_as_percent_of_the_mean_size": 97.9, "mean_absolute_difference_in_changes_between_members_as_percent_of_their_mean_size": 1.3}, "TASK against HSE06": {"on_each_member's_sign": {"agree": 3, "disagree": 0}, "on_each_pair's_order": {"agree": 3, "disagree": 0}, "mean_difference": 0.056, "mean_absolute_difference_as_percent_of_the_mean_size": 43.2, "mean_absolute_difference_in_changes_between_members_as_percent_of_their_mean_size": 10.5}, "LAK against HSE06": {"on_each_member's_sign": {"agree": 2, "disagree": 1}, "on_each_pair's_order": {"agree": 3, "disagree": 0}, "mean_difference": 0.135, "mean_absolute_difference_as_percent_of_the_mean_size": 104.1, "mean_absolute_difference_in_changes_between_members_as_percent_of_their_mean_size": 5.7}}}, {"quantity": "the change in the gap once the lattice is free, in eV", "methods_and_checks": ["Plane-wave PAW calculations in VASP 6.6.1 (our patched build) of ordered supercells with the undoped lattice, on r²SCAN's structures (with rVV10 in a layered host), with no spin–orbit coupling. Our own script unfolds their bands onto the host's. None of these functionals has the carriers' dynamical screening, which narrows a real doped crystal's gap, and only the hybrid has part of their exchange. The gap's narrowing by carriers missed our check: for Si in β-Ga₂O₃ and Zn in GaAs, HSE06 gave only about 12% of that inferred from measurements, and the meta-GGAs about 5%. For 11 isovalent dopants in tetrahedral hosts and In₂O₃, HSE06's change of gap, with the lattice free, always had the measured sign, and a median error of 0.02 eV, or 18% (15 to 34% in the meta-GGAs). It missed our check on the differences between one host's dopants. The array's shape matters. For 147 dopants in two shapes of cell, scaled to one concentration, r²SCAN's change of gap differed by a median of 0.012 eV (28% of it), and for one in ten by over 0.04 eV, or more than its own size. The edges are the host's own, at Γ and at Γ, and each is the mean of any states that the dopant splits, at one k-point of the cell. Its own states, a split-off one or another valley may lie further into the gap. To that is added the undoped host's change of gap, in r²SCAN, under the strain that would free the doped cell."], "members": [{"member": "H", "note": "It takes the site O 2a, beside 2 Mg and 2 Zn. Another site or form lies close, and the other methods might prefer it. In HSE06, r²SCAN, TASK and LAK its effect on the Fermi level is uncertain. In TASK it mixes so much with the band that its mass is rough.", "HSE06": 0.08, "r²SCAN": 0.205, "TASK": 0.116, "LAK": 0.208}, {"member": "F", "note": "It takes the site O 2a, beside 2 Mg and 2 Zn. Another site or form lies close, and the other methods might prefer it.", "HSE06": -0.246, "r²SCAN": -0.118, "TASK": -0.176, "LAK": -0.117}, {"member": "Cl", "note": "It takes the site O 2a, beside 2 Mg and 2 Zn. Another site or form lies close, and the other methods might prefer it.", "HSE06": -0.149, "r²SCAN": -0.02, "TASK": -0.087, "LAK": -0.001}], "agreement": {"margin": 0.01, "all methods": {"on_each_member's_sign": {"agree": 2, "disagree": 0, "too_close_to_tell": 1}, "on_each_pair's_order": {"agree": 3, "disagree": 0}}, "r²SCAN against HSE06": {"on_each_member's_sign": {"agree": 3, "disagree": 0}, "on_each_pair's_order": {"agree": 3, "disagree": 0}, "mean_difference": 0.127, "mean_absolute_difference_as_percent_of_the_mean_size": 80.4, "mean_absolute_difference_in_changes_between_members_as_percent_of_their_mean_size": 1.2}, "TASK against HSE06": {"on_each_member's_sign": {"agree": 3, "disagree": 0}, "on_each_pair's_order": {"agree": 3, "disagree": 0}, "mean_difference": 0.056, "mean_absolute_difference_as_percent_of_the_mean_size": 35.4, "mean_absolute_difference_in_changes_between_members_as_percent_of_their_mean_size": 10.4}, "LAK against HSE06": {"on_each_member's_sign": {"agree": 2, "disagree": 0, "too_close_to_tell": 1}, "on_each_pair's_order": {"agree": 3, "disagree": 0}, "mean_difference": 0.135, "mean_absolute_difference_as_percent_of_the_mean_size": 85.3, "mean_absolute_difference_in_changes_between_members_as_percent_of_their_mean_size": 6.1}}}, {"quantity": "the Fermi level's depth into the conduction band, in eV", "methods_and_checks": ["Plane-wave PAW calculations in VASP 6.6.1 (our patched build) of ordered supercells with the undoped lattice, on r²SCAN's structures (with rVV10 in a layered host), with no spin–orbit coupling. Our own script unfolds their bands onto the host's. The rise of the absorption edge, or of the Fermi level over the valence edge, missed our check: for 10 donors in oxides and GaN, HSE06's was always above the measured one, by a median of 0.24 eV, or 82%, and the meta-GGAs' by 0.23 to 0.29 eV. It had the right order in 39 of the 41 pairs of one lab's samples that differ by over 0.05 eV. Between two shapes of cell, for 120 donors and acceptors in r²SCAN, the dopant's effect on the Fermi level differed by a median of 0.006 eV (2% of its depth), and for one in ten by over 0.04 eV (9%). Its effect on the mass differed by under 4% of the mass for nine in ten."], "members": [{"member": "H", "note": "It takes the site O 2a, beside 2 Mg and 2 Zn. Another site or form lies close, and the other methods might prefer it. In HSE06, r²SCAN, TASK and LAK its effect on the Fermi level is uncertain. In TASK it mixes so much with the band that its mass is rough.", "HSE06": 0.822, "r²SCAN": 0.778, "TASK": 0.665, "LAK": 0.773}, {"member": "F", "note": "It takes the site O 2a, beside 2 Mg and 2 Zn. Another site or form lies close, and the other methods might prefer it.", "HSE06": 1.11, "r²SCAN": 1.068, "TASK": 0.996, "LAK": 1.053}, {"member": "Cl", "note": "It takes the site O 2a, beside 2 Mg and 2 Zn. Another site or form lies close, and the other methods might prefer it.", "HSE06": 1.119, "r²SCAN": 1.074, "TASK": 1.002, "LAK": 1.06}], "agreement": {"margin": 0.03, "all methods": {"on_each_member's_sign": {"agree": 3, "disagree": 0}, "on_each_pair's_order": {"agree": 2, "disagree": 0, "too_close_to_tell": 1}}, "r²SCAN against HSE06": {"on_each_member's_sign": {"agree": 3, "disagree": 0}, "on_each_pair's_order": {"agree": 2, "disagree": 0, "too_close_to_tell": 1}, "mean_difference": -0.0437, "mean_absolute_difference_as_percent_of_the_mean_size": 4.3, "mean_absolute_difference_in_changes_between_members_as_percent_of_their_mean_size": 1.0}, "TASK against HSE06": {"on_each_member's_sign": {"agree": 3, "disagree": 0}, "on_each_pair's_order": {"agree": 2, "disagree": 0, "too_close_to_tell": 1}, "mean_difference": -0.129, "mean_absolute_difference_as_percent_of_the_mean_size": 12.7, "mean_absolute_difference_in_changes_between_members_as_percent_of_their_mean_size": 14.5}, "LAK against HSE06": {"on_each_member's_sign": {"agree": 3, "disagree": 0}, "on_each_pair's_order": {"agree": 2, "disagree": 0, "too_close_to_tell": 1}, "mean_difference": -0.055, "mean_absolute_difference_as_percent_of_the_mean_size": 5.4, "mean_absolute_difference_in_changes_between_members_as_percent_of_their_mean_size": 3.4}}}, {"quantity": "the electrons' optical mass, in free electron masses", "methods_and_checks": ["Plane-wave PAW calculations in VASP 6.6.1 (our patched build) of ordered supercells with the undoped lattice, on r²SCAN's structures (with rVV10 in a layered host), with no spin–orbit coupling. Our own script unfolds their bands onto the host's. The masses missed our check against measured plasma energies: for 10 pairs of host and dopant, HSE06's median error was 32%, and the meta-GGAs' 19 to 34%. In HSE06, Mo in In₂O₃ got no mass, and counts as a miss. P in Ge was within 1%, Sn in In₂O₃ about 10% too light, C in GaAs 45% too heavy, and Nb in SrTiO₃ 65% too light. Two labs' masses for Al in ZnO themselves differ by a factor of 1.8. Between two shapes of cell, for 120 donors and acceptors in r²SCAN, the dopant's effect on the Fermi level differed by a median of 0.006 eV (2% of its depth), and for one in ten by over 0.04 eV (9%). Its effect on the mass differed by under 4% of the mass for nine in ten."], "members": [{"member": "H", "note": "It takes the site O 2a, beside 2 Mg and 2 Zn. Another site or form lies close, and the other methods might prefer it. In HSE06, r²SCAN, TASK and LAK its effect on the Fermi level is uncertain. In TASK it mixes so much with the band that its mass is rough.", "HSE06": 0.593, "r²SCAN": 0.637, "TASK": 0.712, "LAK": 0.639}, {"member": "F", "note": "It takes the site O 2a, beside 2 Mg and 2 Zn. Another site or form lies close, and the other methods might prefer it.", "HSE06": 0.484, "r²SCAN": 0.516, "TASK": 0.526, "LAK": 0.517}, {"member": "Cl", "note": "It takes the site O 2a, beside 2 Mg and 2 Zn. Another site or form lies close, and the other methods might prefer it.", "HSE06": 0.48, "r²SCAN": 0.511, "TASK": 0.521, "LAK": 0.511}], "agreement": {"margin": 0.05, "all methods": {"on_each_member's_sign": {"agree": 3, "disagree": 0}, "on_each_pair's_order": {"agree": 2, "disagree": 0, "too_close_to_tell": 1}}, "r²SCAN against HSE06": {"on_each_member's_sign": {"agree": 3, "disagree": 0}, "on_each_pair's_order": {"agree": 2, "disagree": 0, "too_close_to_tell": 1}, "mean_difference": 0.0357, "mean_absolute_difference_as_percent_of_the_mean_size": 6.9, "mean_absolute_difference_in_changes_between_members_as_percent_of_their_mean_size": 11.5}, "TASK against HSE06": {"on_each_member's_sign": {"agree": 3, "disagree": 0}, "on_each_pair's_order": {"agree": 2, "disagree": 0, "too_close_to_tell": 1}, "mean_difference": 0.0673, "mean_absolute_difference_as_percent_of_the_mean_size": 13.0, "mean_absolute_difference_in_changes_between_members_as_percent_of_their_mean_size": 69.0}, "LAK against HSE06": {"on_each_member's_sign": {"agree": 3, "disagree": 0}, "on_each_pair's_order": {"agree": 2, "disagree": 0, "too_close_to_tell": 1}, "mean_difference": 0.0367, "mean_absolute_difference_as_percent_of_the_mean_size": 7.1, "mean_absolute_difference_in_changes_between_members_as_percent_of_their_mean_size": 13.3}}}, {"quantity": "the electrons' optical mass over that of the undoped host's rigid bands with as many, less one, in %", "methods_and_checks": ["Plane-wave PAW calculations in VASP 6.6.1 (our patched build) of ordered supercells with the undoped lattice, on r²SCAN's structures (with rVV10 in a layered host), with no spin–orbit coupling. Our own script unfolds their bands onto the host's. Between two shapes of cell, for 120 donors and acceptors in r²SCAN, the dopant's effect on the Fermi level differed by a median of 0.006 eV (2% of its depth), and for one in ten by over 0.04 eV (9%). Its effect on the mass differed by under 4% of the mass for nine in ten."], "members": [{"member": "H", "note": "It takes the site O 2a, beside 2 Mg and 2 Zn. Another site or form lies close, and the other methods might prefer it. In HSE06, r²SCAN, TASK and LAK its effect on the Fermi level is uncertain. In TASK it mixes so much with the band that its mass is rough.", "HSE06": 22.0, "r²SCAN": 26.0, "TASK": 38.0, "LAK": 27.0}, {"member": "F", "note": "It takes the site O 2a, beside 2 Mg and 2 Zn. Another site or form lies close, and the other methods might prefer it.", "HSE06": -1.0, "r²SCAN": 2.0, "TASK": 2.0, "LAK": 2.0}, {"member": "Cl", "note": "It takes the site O 2a, beside 2 Mg and 2 Zn. Another site or form lies close, and the other methods might prefer it.", "HSE06": -2.0, "r²SCAN": 1.0, "TASK": 1.0, "LAK": 1.0}], "agreement": {"margin": 8.0, "all methods": {"on_each_member's_sign": {"agree": 1, "disagree": 0, "too_close_to_tell": 2}, "on_each_pair's_order": {"agree": 2, "disagree": 0, "too_close_to_tell": 1}}, "r²SCAN against HSE06": {"on_each_member's_sign": {"agree": 1, "disagree": 0, "too_close_to_tell": 2}, "on_each_pair's_order": {"agree": 2, "disagree": 0, "too_close_to_tell": 1}, "mean_difference": 3.33, "mean_absolute_difference_as_percent_of_the_mean_size": 40.0, "mean_absolute_difference_in_changes_between_members_as_percent_of_their_mean_size": 4.2}, "TASK against HSE06": {"on_each_member's_sign": {"agree": 1, "disagree": 0, "too_close_to_tell": 2}, "on_each_pair's_order": {"agree": 2, "disagree": 0, "too_close_to_tell": 1}, "mean_difference": 7.33, "mean_absolute_difference_as_percent_of_the_mean_size": 88.0, "mean_absolute_difference_in_changes_between_members_as_percent_of_their_mean_size": 54.2}, "LAK against HSE06": {"on_each_member's_sign": {"agree": 1, "disagree": 0, "too_close_to_tell": 2}, "on_each_pair's_order": {"agree": 2, "disagree": 0, "too_close_to_tell": 1}, "mean_difference": 3.67, "mean_absolute_difference_as_percent_of_the_mean_size": 44.0, "mean_absolute_difference_in_changes_between_members_as_percent_of_their_mean_size": 8.3}}}, {"quantity": "the rise of the vertical absorption edge with electrons, at the undoped lattice, in eV", "methods_and_checks": ["Plane-wave PAW calculations in VASP 6.6.1 (our patched build) of ordered supercells with the undoped lattice, on r²SCAN's structures (with rVV10 in a layered host), with no spin–orbit coupling. Our own script unfolds their bands onto the host's. None of these functionals has the carriers' dynamical screening, which narrows a real doped crystal's gap, and only the hybrid has part of their exchange. The rise of the absorption edge, or of the Fermi level over the valence edge, missed our check: for 10 donors in oxides and GaN, HSE06's was always above the measured one, by a median of 0.24 eV, or 82%, and the meta-GGAs' by 0.23 to 0.29 eV. It had the right order in 39 of the 41 pairs of one lab's samples that differ by over 0.05 eV."], "members": [{"member": "H", "note": "It takes the site O 2a, beside 2 Mg and 2 Zn. Another site or form lies close, and the other methods might prefer it. In HSE06, r²SCAN, TASK and LAK its effect on the Fermi level is uncertain. In TASK it mixes so much with the band that its mass is rough.", "HSE06": 0.938, "r²SCAN": 1.016, "TASK": 0.813, "LAK": 1.013}, {"member": "F", "note": "It takes the site O 2a, beside 2 Mg and 2 Zn. Another site or form lies close, and the other methods might prefer it.", "HSE06": 0.911, "r²SCAN": 0.995, "TASK": 0.863, "LAK": 0.978}, {"member": "Cl", "note": "It takes the site O 2a, beside 2 Mg and 2 Zn. Another site or form lies close, and the other methods might prefer it.", "HSE06": 1.056, "r²SCAN": 1.138, "TASK": 0.997, "LAK": 1.14}], "agreement": {"margin": 0.03, "all methods": {"on_each_member's_sign": {"agree": 3, "disagree": 0}, "on_each_pair's_order": {"agree": 2, "disagree": 1}}, "r²SCAN against HSE06": {"on_each_member's_sign": {"agree": 3, "disagree": 0}, "on_each_pair's_order": {"agree": 2, "disagree": 0, "too_close_to_tell": 1}, "mean_difference": 0.0813, "mean_absolute_difference_as_percent_of_the_mean_size": 8.4, "mean_absolute_difference_in_changes_between_members_as_percent_of_their_mean_size": 4.1}, "TASK against HSE06": {"on_each_member's_sign": {"agree": 3, "disagree": 0}, "on_each_pair's_order": {"agree": 2, "disagree": 0, "too_close_to_tell": 1}, "mean_difference": -0.0773, "mean_absolute_difference_as_percent_of_the_mean_size": 8.0, "mean_absolute_difference_in_changes_between_members_as_percent_of_their_mean_size": 53.1}, "LAK against HSE06": {"on_each_member's_sign": {"agree": 3, "disagree": 0}, "on_each_pair's_order": {"agree": 2, "disagree": 0, "too_close_to_tell": 1}, "mean_difference": 0.0753, "mean_absolute_difference_as_percent_of_the_mean_size": 7.8, "mean_absolute_difference_in_changes_between_members_as_percent_of_their_mean_size": 11.7}}}, {"quantity": "the lattice's mean linear strain over the dopants' density, in Å³", "methods_and_checks": ["r²SCAN in VASP 6.6.1 (our patched build): the stress of an ordered supercell, relaxed at the undoped lattice, over the host's stiffness. Against measured lattices, for 17 dopants in Si, Ge, diamond, GaAs, GaSb and two oxides, the median error in the strain over the dopants' density was 0.25 Å³, or 9%, with every sign right, which passed our check. In those oxides, Nb's in SrTiO₃ was 1% too large, and Sn's in In₂O₃ 37% too small. It has no layered host."], "members": [{"member": "H", "note": "It takes the site O 2a, beside 2 Mg and 2 Zn. Another site or form lies close, and the other methods might prefer it. In HSE06, r²SCAN, TASK and LAK its effect on the Fermi level is uncertain. In TASK it mixes so much with the band that its mass is rough.", "r²SCAN": 1.78}, {"member": "F", "note": "It takes the site O 2a, beside 2 Mg and 2 Zn. Another site or form lies close, and the other methods might prefer it.", "r²SCAN": 2.61}, {"member": "Cl", "note": "It takes the site O 2a, beside 2 Mg and 2 Zn. Another site or form lies close, and the other methods might prefer it.", "r²SCAN": 5.86}]}, {"quantity": "the scattering potential for electrons, in eV Å³", "methods_and_checks": ["Plane-wave PAW calculations in VASP 6.6.1 (our patched build) of ordered supercells with the undoped lattice, on r²SCAN's structures (with rVV10 in a layered host), with no spin–orbit coupling. Our own script unfolds their bands onto the host's. The array folds host states near the conduction edge onto each other, and the dopant's self-consistent potential mixes them. The scattering potential is the root-mean-square matrix element between those that first become nearly level, about 1.26 eV from the edge and 0.74 Å⁻¹ apart, times the cell's volume. Where a second band is nearly level at the same wavevector, the mean includes the element with it too, which may be zero by symmetry. In the Born approximation the rate of scattering between them goes as its square. It isn't a mobility, and says nothing of scattering between other states. It's left out where the dopant mixes them strongly with further levels. It hasn't been checked against measurements."], "members": [{"member": "H", "note": "It takes the site O 2a, beside 2 Mg and 2 Zn. Another site or form lies close, and the other methods might prefer it. In HSE06, r²SCAN, TASK and LAK its effect on the Fermi level is uncertain. In TASK it mixes so much with the band that its mass is rough.", "HSE06": 190.0, "r²SCAN": 180.0, "TASK": 200.0, "LAK": 180.0}, {"member": "F", "note": "It takes the site O 2a, beside 2 Mg and 2 Zn. Another site or form lies close, and the other methods might prefer it.", "HSE06": 46.0, "r²SCAN": 39.0, "TASK": 39.0, "LAK": 47.0}, {"member": "Cl", "note": "It takes the site O 2a, beside 2 Mg and 2 Zn. Another site or form lies close, and the other methods might prefer it.", "HSE06": 14.0, "r²SCAN": 17.0, "TASK": 21.0, "LAK": 17.0}], "agreement": {"margin": 10.0, "all methods": {"on_each_member's_sign": {"agree": 3, "disagree": 0}, "on_each_pair's_order": {"agree": 3, "disagree": 0}}, "r²SCAN against HSE06": {"on_each_member's_sign": {"agree": 3, "disagree": 0}, "on_each_pair's_order": {"agree": 3, "disagree": 0}, "mean_difference": -4.67, "mean_absolute_difference_as_percent_of_the_mean_size": 8.0, "mean_absolute_difference_in_changes_between_members_as_percent_of_their_mean_size": 7.4}, "TASK against HSE06": {"on_each_member's_sign": {"agree": 3, "disagree": 0}, "on_each_pair's_order": {"agree": 3, "disagree": 0}, "mean_difference": 3.33, "mean_absolute_difference_as_percent_of_the_mean_size": 9.6, "mean_absolute_difference_in_changes_between_members_as_percent_of_their_mean_size": 9.7}, "LAK against HSE06": {"on_each_member's_sign": {"agree": 3, "disagree": 0}, "on_each_pair's_order": {"agree": 3, "disagree": 0}, "mean_difference": -2.0, "mean_absolute_difference_as_percent_of_the_mean_size": 5.6, "mean_absolute_difference_in_changes_between_members_as_percent_of_their_mean_size": 7.4}}}]}